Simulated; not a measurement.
{"formula": "Rb3Ac2InO6", "space_group": "C2/m", "property": "relaxed structure and formation energy", "method": {"name": "r²SCAN", "program": "dft", "known_error": "On oxides and halides in our tests, it missed measured formation enthalpies by 0.07 eV per atom and volumes by 1% on average."}, "notes": ["A learned potential took the relaxation's first steps, and DFT finished it. No distortion of lower symmetry was looked for, except any that an order of spins or orbitals brings, so the crystal may be unstable against one.", "The values with spin–orbit coupling rest on a further run, with no atom moved. All the others leave it out.", "The hull is built from a list of measured and predicted phases of these elements, in the same method. Most of those were relaxed by a learned potential and then loosely by DFT, which in a few left the potential's cell as it was.", "A label such as Rb1 counts that element's sites, in the structure's order.", "The formation energy is relative to bcc Rb, tetragonal In, fcc Ac and O₂ molecules.", "Our list of phases has no other structure of this formula, so none was compared.", "Actinium has no stable isotope, so this crystal is radioactive.", "The gap in r²SCAN is typically 20 to 30% too narrow, by our tests.", "With spin–orbit coupling a gap in r²SCAN is usually too narrow, so it needn't be nearer the real one than the gap without."], "structure": {"cell": {"a": 6.385, "b": 11.061, "c": 6.898, "beta": 107.76}, "sites": [["Rb", "2a", 0, 0, 0], ["Rb", "4g", 0, 0.3408, 0], ["In", "2d", 0, 0.5, 0.5], ["Ac", "4h", 0, 0.167, 0.5], ["O", "4i", 0.2548, 0, 0.6843], ["O", "8j", 0.2133, 0.3478, 0.6844]], "relaxed_in": "r²SCAN", "before_relaxation": {"source": "a calculated one from the Alexandria database", "space_group": "C2/m", "cell": {"a": 6.437, "b": 11.165, "c": 6.971, "beta": 107.67}, "sites": [["Rb", "2a", 0, 0, 0], ["Rb", "4g", 0, 0.3408, 0], ["In", "2d", 0, 0.5, 0.5], ["Ac", "4h", 0, 0.167, 0.5], ["O", "4i", 0.2513, 0, 0.6837], ["O", "8j", 0.2154, 0.3457, 0.684]]}}, "values": {"formation_energy_eV_per_atom": -2.346, "energy_above_hull_meV_per_atom": 65, "cohesive_energy_eV_per_atom": 4.74, "band_gap_eV": 2.72, "gap_is_direct": false, "least_direct_gap_eV": 2.77, "density_g_per_cm3": 6.6, "volume_Å3_per_atom": 19.33, "magnetic_order": "none", "formation_energy_with_spin_orbit_eV_per_atom": -2.346, "band_gap_with_spin_orbit_eV": 2.59, "least_direct_gap_with_spin_orbit_eV": 2.59, "dimensions_of_bonding": 3, "is_polar": false, "nearest_neighbours_Å": {"In–O": 2.29, "Ac–O": 2.53, "Rb–O": 2.87}, "neighbours": {"Rb1": "6 O (4 at 2.91 and 2 at 3.09 Å) [RbO₆ octahedron, angles 71 to 109°]", "Rb2": "6 O (2 at 2.87, 2 at 2.90 and 2 at 3.16 Å) [RbO₆ octahedron, uneven bonds, angles 72 to 106°]", "In": "6 O (4 at 2.29 and 2 at 2.30 Å) [InO₆ octahedron, angles 85 to 95°]", "Ac": "6 O at 2.53 Å [AcO₆ octahedron, angles 76 to 99°]", "O1": "1 In at 2.30 Å, 2 Ac at 2.53 Å and 3 Rb (2 at 2.87 and 1 at 3.09 Å)", "O2": "1 In at 2.29 Å, 2 Ac at 2.53 Å and 3 Rb (1 at 2.90, 1 at 2.91 and 1 at 3.16 Å)"}, "shortest_distances_of_other_pairs_Å": {"Rb–Rb": 3.52, "Ac–Ac": 3.68, "In–Ac": 3.68, "Rb–In": 3.87, "Rb–Ac": 3.91}, "lowest_mixture_of_other_formulas": [{"formula": "RbAcO2", "space_group": "R-3m", "share_of_atoms": 0.667, "formation_energy_eV_per_atom": -2.748, "structure_is_by_analogy": true}, {"formula": "RbInO2", "space_group": "R-3m", "share_of_atoms": 0.333, "formation_energy_eV_per_atom": -1.737, "structure_is_by_analogy": true}], "energy_above_that_mixture_meV_per_atom": 65}, "notes_on_the_results": {"notes": ["Through its 6 O, In shares edges with 6 Ac. Through its 6 O, Ac shares edges with 3 In and 3 Ac. That count leaves out Rb.", "No moments survive from a start with parallel spins.", "The band gap is indirect, from a point near k = (0.43, 0, −0.55) to Γ. The least direct gap lies at Γ. Here k is in the reciprocal axes of the conventional cell."]}, "run_times": {"relaxation_and_ground_state": ["The learned potential PET-MAD, first guess at the structure, which DFT may not use (12 atoms): 13 s on 4 vCPUs (AMD EPYC).", "r²SCAN single point, 3 runs (12 atoms): from 11 s (3×3×3 k-mesh) to 74 s (36 k-points, spin-polarised) on 4 vCPUs (Intel Xeon), summing to 2.2 min.", "r²SCAN relaxation (12 atoms, 36 k-points, 6 steps): 69 s on 4 vCPUs (Intel Xeon).", "r²SCAN single point with band energies (12 atoms, 36 k-points, bands at 98 k-points): 10 s on 16 vCPUs (Intel Xeon).", "r²SCAN single point with band energies, 2 runs (12 atoms, 36 k-points): 22 s (bands at 15 k-points) and 24 s (bands at 46 k-points) on 4 vCPUs (Intel Xeon).", "r²SCAN+SOC single point with band energies, 2 runs (12 atoms, 3×3×3 k-mesh): 52 s (bands at 13 k-points) and 8.6 min (with a search for the band edges over many further k-points) on 16 vCPUs (Intel Xeon).", "Together these used 2.9 vCPU-hours."]}}